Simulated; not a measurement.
{"formula": "Cu4OF6", "space_group": "P1", "property": "magnetic ground state among collinear orders", "method": {"name": "r²SCAN", "program": "dft", "known_error": "On insulators without a U in our tests, it told rightly whether a magnet has a net moment or is an antiferromagnet in 124 of 135, missed measured ordered moments by 0.4 μB on average, and gave an order to 9 of 22 that really have none. Its competing phases and elements may have used any of our builds. Put on one zero, their energies agreed within 0.13 meV per atom in nine of ten, but about one magnetic run in fifty ended in another state."}, "notes": ["The moments are spins alone, and a site's is that within a sphere whose radius is about 0.4 of its atom's shortest bond.", "A label such as Cu7 counts that element's sites, in the structure's order."], "caution": "Some of these results are doubtful; see the notes after them.", "values": {"magnetic_order": "ferrimagnetic", "kind_of_order_is_decided_in_this_method": true, "net_moment_μB_per_formula_unit": 1.0, "magnetisation_T": 0.094, "site_moments_μB": {"Cu7": 0.73, "Cu6": 0.71, "Cu3": 0.72, "Cu2": 0.72, "Cu8": 0.72, "Cu5": -0.7, "Cu4": -0.71, "Cu1": -0.7, "O2": 0.18, "F7": 0.09, "F5": 0.11, "F11": 0.11, "F12": 0.1, "F3": -0.11}, "list_of_orders_from_another_structure_or_filling": [{"order": "spins opposed in none of the Cu–Cu pairs at 2.98 Å, none at 3.33 Å, all at 3.42 Å, half at 3.46 Å, all at 4.05 Å and all at 5.11 Å", "energy_meV_per_magnetic_atom": -8.7}, {"order": "spins opposed in none of the Cu–Cu pairs at 2.98 Å, none at 3.33 Å, all at 3.42 Å, half at 3.46 Å, none at 4.05 Å and none at 5.11 Å", "energy_meV_per_magnetic_atom": -8.4}, {"order": "spins opposed in half of the Cu–Cu pairs at 2.98 Å, all at 3.33 Å, all at 3.42 Å, none at 3.46 Å, half at 4.05 Å and all at 5.11 Å", "energy_meV_per_magnetic_atom": -7.5}, {"order": "spins opposed in half of the Cu–Cu pairs at 2.98 Å, all at 3.33 Å, all at 3.42 Å, none at 3.46 Å, half at 4.05 Å and none at 5.11 Å", "energy_meV_per_magnetic_atom": -7.4}, {"order": "spins opposed in all of the Cu–Cu pairs at 2.98 Å, none at 3.33 Å, all at 3.42 Å, half at 3.46 Å, none at 4.05 Å and all at 5.11 Å", "energy_meV_per_magnetic_atom": -5.7}, {"order": "the ground state's order (spins opposed in half of the Cu–Cu pairs at 2.98 Å, 3/4 at 3.33 Å, 3/4 at 3.42 Å, 1/4 at 3.46 Å, half at 4.05 Å and none at 5.11 Å)", "energy_meV_per_magnetic_atom": -4.7}, {"order": "parallel spins", "energy_meV_per_magnetic_atom": 0}]}, "structure": {"cell": {"a": 5.395, "b": 6.784, "c": 6.818, "alpha": 90.59, "beta": 94.88, "gamma": 94.71}, "sites": [["Cu", "1a", 0, 0, 0], ["Cu", "1a", 0.0329, 0.0068, 0.4945], ["Cu", "1a", 0.1455, 0.5203, 0.5119], ["Cu", "1a", 0.2096, 0.514, 0.0129], ["Cu", "1a", 0.4998, 0.2643, 0.7381], ["Cu", "1a", 0.5323, 0.7576, 0.7441], ["Cu", "1a", 0.6441, 0.7761, 0.2584], ["Cu", "1a", 0.7122, 0.2758, 0.2537], ["O", "1a", 0.3405, 0.5065, 0.762], ["O", "1a", 0.8442, 0.0241, 0.2426], ["F", "1a", 0.0307, 0.5308, 0.2398], ["F", "1a", 0.1566, 0.984, 0.7608], ["F", "1a", 0.2137, 0.2333, 0.0487], ["F", "1a", 0.3114, 0.2095, 0.4835], ["F", "1a", 0.3413, 0.772, 0.488], ["F", "1a", 0.3564, 0.7908, 0.0621], ["F", "1a", 0.5297, 0.5026, 0.2694], ["F", "1a", 0.6568, 0.024, 0.7206], ["F", "1a", 0.7087, 0.3081, 0.9734], ["F", "1a", 0.8134, 0.7448, 0.9448], ["F", "1a", 0.8413, 0.7509, 0.509], ["F", "1a", 0.8552, 0.325, 0.5303]], "relaxed_in": "r²SCAN", "starting_structure": "a calculated one from the Materials Project"}, "ground_state": {"method": "r²SCAN", "program": "dft", "energy_above_hull_meV_per_atom": 40}, "notes_on_the_results": {"notes": ["By their coarse meshes of k-points, the list's energies can be several meV off.", "The runs in the list of orders had another structure, spin state or filling of the orbitals than the ground state, so their energies don't measure the coupling of its spins.", "The crystal's relaxation moved far from the starting structure.", "The crystal's structure is within 0.1 Å of space group Cc.", "The crystal's relaxation began in space group P4_2/nmc with 22 atoms in the primitive cell, and didn't keep that symmetry.", "Spins are parallel out to 2.88 Å, and opposed in all of the Cu3–Cu5 pairs at 3.02 Å and in all of the Cu1–Cu7 pairs at 3.04 Å. The pairs that F bridges at over 140° are Cu–F–Cu at 3.60 Å (142°), all opposed.", "This is the lowest state found from 35 collinear starts. The list's distances and energies, per Cu, are from rougher runs with fewer k-points, on the structure to which parallel spins first relaxed. With the two compared states relaxed and with the full k-points, this state lies 8.1 meV per Cu below parallel spins. The order that is lowest in the list was relaxed too, and ended clearly higher. The list leaves out further states, from −7.2 up.", "Parallel spins gain 56 meV per Cu by a distortion that changes the crystal's symmetry, to which an opposed order led, and the comparison allows for that.", "Without a U, the gap in r²SCAN of a compound with moments on an open d shell can be several times too narrow."]}}